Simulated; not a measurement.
{"compound": "Y(C11H24N3)(C5H5)2", "formula": "C21H34N3Y", "g_per_mol": 417.4, "ligands_with_charges_guessed_from_their_bond_lengths": {"C11H24N3": "CC(C)[N-]C(=NC(C)(C)C)NC(C)C, bound by 2 N in the start", "C5H5": "c1cc[cH-]c1, bound by 5 C in the start"}, "crystal": "This packing is hypothetical. The start is the measured structure of Er(C11H24N3)(C5H5)2 (at 293 K, 2004, doi:10.1021/om049866u; COD 4063069), with its Er replaced by Y. A real crystal of the compound, if there is one, may pack or join in another way, which would probably make it less volatile. As it's used here, it's in Pbca and is made of molecules, with 8 C21H34N3Y in a primitive cell.", "method": "Plane-wave PAW DFT in VASP 6.6.1, at 520 eV, without spin–orbit coupling. rev-vdW-DF2 relaxed the crystal, with its cell and in its starting symmetry unless a mode at Γ proved clearly unstable, and the free molecule. r²SCAN-D4, r²SCAN+rVV10 and, in all but the dearest crystals, PBE0-D4 are single points on those structures. The compound is taken to stay this crystal and to evaporate whole: melting, other crystal forms, the loss of a ligand and decomposition weren't calculated, so a value doesn't show that it can be sublimed. Each molecule is in a cube that keeps it over 9 Å from its images, with a dipole correction. The crystal's k-mesh is 2×1×1 for its energies, in a primitive cell of 10.9×14.9×26.0 Å, and repeats over at least 10.5 Å for its relaxation. PBE0's exact exchange is cut off at 7 Å in both phases. No larger or smaller molecule was tried in the vapour. Its vibrations weren't calculated, so it has no vapour pressure, and the crystal's stability is untested.", "known_errors": ["In a check against measurements, rev-vdW-DF2 met our marks for enthalpies and temperatures, but missed our mark for changes between like compounds. They're mostly halides, carbonyls, cyclopentadienyls and β-diketonates, with no amide or alkoxide. Some vibrations, single points and gases' shapes were redone after its first scores.", "On 69 measured crystals the enthalpy's mean error was 13% in rev-vdW-DF2, 13% in r²SCAN-D4, 19% in r²SCAN+rVV10 and 11% in PBE0-D4, with biases of +8%, +3%, +17% and +3%. Part of that is the measurements', as two of one compound differ by 13% on average, in the 39 that have several. In rev-vdW-DF2 the change between 92 like pairs was off by 14 kJ/mol (81% of its mean size), with the right sign in 40 of the 53 changes of 10 kJ/mol or more.", "On 29, the kelvins at which a measured pressure is reached were off by 8%, 12%, 8% and 12%, in that order of methods, and the pressures by a mean 1.0, 1.6, 1.0 and 1.7 powers of ten. For the 16 metal-organics, hypothetical packings included, log10 of the calculated pressure over the measured one averaged +1.2, +1.9, +0.1 and +2.4, and 9 M(acac)3's entropies of sublimation were 12 to 20% too high, which r²SCAN+rVV10's high enthalpies offset.", "Hypothetical packings were off by 24% in 25 enthalpies and 15% in 6 temperatures, in rev-vdW-DF2. The worst temperature, ZrBr4's, was off by -44%.", "A second DFT program, our DFT code, repeated 44 early crystals' static energies on the same structures. It differed by a mean 1.5% in r²SCAN+rVV10, but was always lower in rev-vdW-DF2: by 4 to 7% for compounds with carbon, and by up to 18% for halides.", "In small crystals, 680 eV (six tested) or finer grids (five) moved the static energies by 0.6% at most. Another 3 Å on the least vacuum and the mesh's least repeat (eleven) moved them by up to 0.3%, or 2% in SbI3. A larger cell for the vibrations moved six crystals' entropies by up to 1.6%, and their lowest optical modes by up to 7%, but in 39 whose first cell had forces of over 0.04 eV/Å it moved the entropy by up to 6%, and in 17 of those a low mode by 10 to 58%. ", "For a random 30 early molecules of over 35 atoms, a longer search of the gas's shapes, from another seed, gained at most 0.6 kJ/mol (0.3% of the static energy). "], "spin": {"net_unpaired_electrons": "0", "about": "No other spin of the crystal's own molecule was calculated."}, "sublimation": [{"change": "Y(C11H24N3)(C5H5)2, crystal → Y(C11H24N3)(C5H5)2, gas", "static_energy_kJ_per_mol": {"rev-vdW-DF2": 138.0, "r²SCAN-D4": 119.7, "r²SCAN+rVV10": 141.8, "PBE0-D4": 114.7, "range": "27.1 kJ/mol, 21% of their mean size"}, "enthalpy_at_298_K_kJ_per_mol_guessed_as_2RT_less": {"rev-vdW-DF2": 133.1, "r²SCAN-D4": 114.8, "r²SCAN+rVV10": 136.8, "PBE0-D4": 109.7, "range": "27.1 kJ/mol, 22% of their mean size"}}], "parts_of_the_first_static_energy_kJ_per_mol": {"parting_the_rigid_molecules_in_rev-vdW-DF2": 142.4, "their_relaxing_in_the_gas_in_rev-vdW-DF2": -4.4, "the_D4_term_of_r²SCAN-D4": 79.0, "the_D4_term_of_PBE0-D4": 125.3}, "in_rev-vdW-DF2": {"mean_bonds_Å": {"relaxed_crystal": {"Y–N": 2.304, "Y–C": 2.671}, "gas": {"Y–N": 2.322, "Y–C": 2.667}}, "crystal": {"density_g_per_cm3": 1.315, "short_contacts_between_molecules_Å": {"C···H": 2.68, "H···H": 2.15, "C···C": 3.49}, "space_group": "Pbca", "hall_symbol": "-P 2ac 2ab", "cell_Å_and_degrees": [10.911, 14.892, 25.959, 90.0, 90.0, 90.0], "fractional_sites": "Y 0.3876 0.8606 0.6429; N 0.6956 0.9795 0.5799; N 0.5386 0.8652 0.5807; N 0.5294 0.9748 0.6404; C 0.8337 0.8530 0.6043; C 0.9125 0.9950 0.5626; C 0.5560 0.8849 0.4856; C 0.4858 0.7401 0.5259; C 0.6970 0.0286 0.6998; C 0.5701 0.1393 0.6486; C 0.4748 0.0498 0.7184; C 0.8067 0.9281 0.5658; C 0.5693 0.8222 0.5321; C 0.5708 0.0466 0.6750; C 0.5906 0.9401 0.5999; C 0.2409 0.9158 0.5673; C 0.2350 0.9848 0.6048; C 0.1846 0.8378 0.5884; C 0.1749 0.9497 0.6492; C 0.1430 0.8591 0.6388; C 0.3293 0.7269 0.7074; C 0.3923 0.7914 0.7377; C 0.4143 0.6896 0.6719; C 0.5171 0.7928 0.7215; C 0.5305 0.7300 0.6809; H 0.7175 0.0373 0.5986; H 0.7532 0.8093 0.6097; H 0.8590 0.8815 0.6421; H 0.9110 0.8118 0.5909; H 0.9981 0.9611 0.5516; H 0.8929 0.0479 0.5341; H 0.9285 0.0265 0.6006; H 0.6128 0.9455 0.4897; H 0.5832 0.8503 0.4499; H 0.4600 0.9067 0.4811; H 0.3892 0.7614 0.5223; H 0.4936 0.6951 0.5594; H 0.5101 0.7014 0.4912; H 0.7138 0.0781 0.7306; H 0.7741 0.0335 0.6726; H 0.6990 0.9608 0.7169; H 0.6342 0.1444 0.6159; H 0.5948 0.1919 0.6766; H 0.4777 0.1540 0.6336; H 0.3827 0.0600 0.7019; H 0.4934 0.1047 0.7457; H 0.4744 0.9861 0.7402; H 0.7933 0.8986 0.5271; H 0.6652 0.7965 0.5327; H 0.2824 0.9213 0.5293; H 0.2722 0.0523 0.6006; H 0.1748 0.7731 0.5692; H 0.1548 0.9865 0.6845; H 0.0944 0.8141 0.6648; H 0.2326 0.7096 0.7107; H 0.3525 0.8318 0.7686; H 0.3947 0.6377 0.6434; H 0.5896 0.8347 0.7375; H 0.6151 0.7155 0.6601"}, "gas": {"Y(C11H24N3)(C5H5)2": {"search": "The learned potential OrbMol-v2 relaxed 32 shaken starts, with any groups turned, and no other isomer tried. DFT relaxed the shape that it has in the crystal's start, and the potential's lowest. The first ended lower, by 0.7 kJ/mol. One ring was then turned halfway to its next atom and it was relaxed again, which gained under 0.3 kJ/mol, if anything.", "ligand_atoms_at_bonding_distance": "Y has 10 C and 2 N", "dipole_D": 3.97, "structure_Å": "Y 0.753 -0.679 -0.674; N -1.992 1.675 1.363; N -0.047 1.412 -0.041; N -1.023 -0.444 0.799; C -0.490 2.911 2.928; C -2.990 3.298 2.857; C -1.203 3.091 -1.468; C 1.314 2.959 -1.308; C -1.680 -0.901 3.187; C -3.320 -1.295 1.281; C -1.292 -2.708 1.533; C -1.742 2.956 2.047; C -0.008 2.772 -0.559; C -1.833 -1.276 1.696; C -1.027 0.903 0.729; C 0.168 -0.224 -3.245; C -1.038 -0.699 -2.667; C 1.109 -1.287 -3.242; C -0.845 -2.058 -2.314; C 0.482 -2.423 -2.664; C 3.175 -1.780 -0.518; C 2.465 -2.258 0.613; C 3.375 -0.384 -0.353; C 2.241 -1.157 1.487; C 2.803 -0.003 0.891; H -2.682 1.112 1.850; H 0.390 2.596 2.347; H -0.626 2.195 3.755; H -0.287 3.903 3.359; H -2.872 4.274 3.349; H -3.880 3.342 2.211; H -3.165 2.545 3.644; H -2.157 2.939 -0.942; H -1.160 4.136 -1.818; H -1.193 2.431 -2.350; H 1.380 2.258 -2.157; H 2.169 2.773 -0.641; H 1.398 3.982 -1.707; H -2.150 -1.671 3.820; H -2.144 0.061 3.448; H -0.613 -0.841 3.450; H -3.819 -0.320 1.396; H -3.882 -2.023 1.887; H -3.405 -1.582 0.221; H -1.353 -3.022 0.478; H -1.872 -3.422 2.138; H -0.239 -2.760 1.852; H -1.615 3.745 1.286; H 0.002 3.511 0.268; H 0.335 0.776 -3.643; H -1.948 -0.121 -2.512; H 2.126 -1.243 -3.629; H -1.591 -2.711 -1.864; H 0.935 -3.404 -2.530; H 3.505 -2.378 -1.365; H 2.170 -3.291 0.791; H 3.895 0.274 -1.049; H 1.732 -1.194 2.449; H 2.788 1.002 1.310"}}}, "run_times": ["r²SCAN single point on a molecule, to choose its spin, in VASP (59 atoms): 111 s on 16 vCPUs (Intel Xeon).", "rev-vdW-DF2 relaxation of a crystal and its cell in VASP, 2 runs (472 atoms): 5,091 to 11,091 s each on 32 vCPUs (Intel Xeon).", "single points on a crystal, up to r²SCAN+rVV10, in VASP (472 atoms): 2,949 s on 32 vCPUs (AMD EPYC).", "single points on a crystal, up to PBE0, in VASP (472 atoms): 16,106 s on 32 vCPUs (Intel Xeon).", "rev-vdW-DF2 single point on a molecule in its crystal's shape, in VASP (59 atoms): 152 s on 16 vCPUs (Intel Xeon).", "a search of a molecule's shapes, with the learned potential OrbMol-v2 (59 atoms): 396 s on 8 vCPUs (AMD EPYC).", "rev-vdW-DF2 relaxation of a molecule in VASP, 3 runs (59 atoms): 1,157 to 3,553 s each on 16 vCPUs (AMD EPYC).", "single points on a molecule, up to r²SCAN+rVV10, in VASP (59 atoms): 495 s on 16 vCPUs (Intel Xeon).", "single points on a molecule, up to PBE0, in VASP (59 atoms): 242 s on 16 vCPUs (AMD EPYC)."]}